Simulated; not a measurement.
{"formula": "La5Cu5O13", "space_group": "P4/m", "property": "surface energy and work function", "of": {"face": "(1 0 0)", "terminations": ["O, with CuO at 0.23 Å beneath it as cut", "O, with La at 0.11 Å beneath it as cut"]}, "method": {"name": "r²SCAN on a slab", "program": "dft", "known_error": "In our r²SCAN tests on four faces of Fe and Ni, work functions were 0.25 to 1.0 eV too low, and Fe's mean surface energy matched measurement; other magnets' are untested."}, "notes": ["The slab was started in the crystal's magnetic order, and no other was tried at the face.", "The surface stress is rough: in our test on one face of a metal, it went from 0.8 to 1.9 N/m with the mesh and the thickness.", "The moments are sizes, for each element's outermost atoms, however deep those lie. Each is within a sphere whose radius is about 0.4 of its atom's shortest bond, so a change in that bond at the face changes the value by that alone.", "The cut breaks 24.3 La–O (2.55 to 2.89 Å) and 9.1 Cu–O (1.90 to 2.21 Å) bonds per nm², for the two new faces together.", "The slab's two sides differ, so its energy and stress are their means, and any pair of numbers is in the order of the terminations.", "The slab is bare and stoichiometric. A learned potential (PET-OMat) chose its cut and starting positions, from which r²SCAN relaxed it, with its middle held. A reconstruction may have been missed, and no other thickness was tried.", "The remaining notes are on the crystal's structure and ground state.", "Without a U, r²SCAN can turn an insulating oxide or halide with moments into a metal.", "r²SCAN can give a metal moments that are too large, or that the real one lacks, and can choose the wrong order."], "structure": {"cell": {"a": 8.507, "c": 3.868}, "sites": [["La", "1a", 0, 0, 0], ["La", "4j", 0.2219, 0.3661, 0], ["Cu", "1d", 0.5, 0.5, 0.5], ["Cu", "4k", 0.0793, 0.6692, 0.5], ["O", "1c", 0.5, 0.5, 0], ["O", "4j", 0.0778, 0.6733, 0], ["O", "4k", 0.1055, 0.2085, 0.5], ["O", "4k", 0.2674, 0.5493, 0.5]], "relaxed_in": "r²SCAN", "starting_structure": "a calculated one from the Materials Project", "slab": {"atoms": 92, "thickness_A": 17.0, "surface_cell": {"a": 7.74, "b": 8.51, "gamma": 90.0}}}, "values": {"mean_surface_energy_J_per_m2": 1.18, "work_function_eV": [5.14, 3.77], "mean_tensile_surface_stress_averaged_over_directions_N_per_m": 0.7, "outer_atoms_move_out_from_slab_middle_A": [{"O": -0.23}, {"O": -0.31}], "moment_within_spheres_of_topmost_atoms_μB": [{"Cu": 0.44}, {"Cu": 0.41}], "their_moment_within_spheres_in_the_crystal_μB": [{"Cu": 0.36}, {"Cu": 0.36}]}, "ground_state": {"method": "r²SCAN", "program": "dft", "energy_above_hull_meV_per_atom": 18, "magnetic_order": "antiferromagnetic"}, "notes_on_the_results": {"notes": ["Another cut of this face gives 1.18 J/m².", "The remaining notes are on the crystal's structure and ground state.", "The crystal's relaxation began in space group P2/m with 23 atoms in the primitive cell, and ended within 0.03 Å of the higher symmetry of space group P4/m."]}, "run_times": {"this_property": ["The learned potential PET-OMat, first guess at the structure, which DFT may not use (46 atoms): 8 s on 4 vCPUs (AMD EPYC).", "The learned potential PET-OMat, screening and relaxations of candidate slabs, 5 runs: from 8 s (at most 96 atoms) to 9.4 min (at most 141 atoms, 3 faces) on 16 vCPUs, summing to 19 min.", "r²SCAN relaxation in a fixed cell (138 atoms, 10 k-points, spin-polarised, cell with vacuum, 7 steps): 13 min on 32 vCPUs (Intel Xeon).", "r²SCAN relaxation in a fixed cell, 4 runs (92 atoms, spin-polarised, cell with vacuum): from 7.3 min (25 k-points, 7 steps) to 11 min (15 k-points, 7 steps) on 16 vCPUs (AMD EPYC), summing to 36 min.", "r²SCAN single point, 7 runs (spin-polarised): from 2.2 min (46 atoms, 385 k-points) to 16 min (92 atoms, 35 k-points, cell with vacuum) on 16 vCPUs (AMD EPYC), summing to 56 min.", "Together these used 37 vCPU-hours.", "These runs were for 4 cuts of its faces together."]}}